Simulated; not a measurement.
{"material": "amorphous Al₂Ca₂O₅ on GaN", "family": "amorphous insulators on GaN and silicon carbide", "design": {"channel": "GaN", "host": "Al", "guest": "Ca", "share": 0.5, "nitrogen": 0}, "what": "one cell of amorphous Al₂Ca₂O₅", "formula": "Al26Ca26O65", "method": "Quenched from the melt with the learned potential PET-MAD, which also gave the vibrations, and relaxed with its cell in r²SCAN (our DFT code). The gap with vibrations is from one snapshot, so its difference from the gap at rest is noisy. A gap is at Γ. It passes over one filled level for every 20 anions, and up to as many empty ones that are spread over fewer than ten atoms. Our DFT code is version 0.2.0, and VASP is version 6.6.1, in our patched build r10. PET-MAD gives forces in two ways, as the gradient of its energy and by a quicker direct prediction, which needn't agree with it. This cell was quenched with the gradient, and the glasses in the method's own check against measurements with the direct forces. The optical permittivity is from r²SCAN in VASP.", "check_against_measurements": {"summary": "Barriers for holes were compared with 18 photoemission values from three groups, mostly of simple oxides on GaN. A change of insulator within one group's values was 0.63 eV off, against 1.03 eV for predicting no change, but among the metal oxides alone it was hardly better than predicting no change. Barriers for electrons failed the same check (1.6 eV off, no better than no change), and oxynitrides, the interface's own dipole and the other properties are unchecked.", "properties": {"barrier for holes": {"bar": "missed, with an error in a change of 0.63 eV, where 0.5 was allowed and predicting no change gives 1.03", "least_change_taken_as_resolved": "0.65 eV"}}, "failed": {"barrier for electrons": "an error in a change of 1.63 eV, against a bar of 0.50 and 1.60 for predicting no change"}}, "known_limit": "Against 12 measured cases on GaN and SiC, ten of this method's conduction edges were within about 0.8 eV, as often high as low. MgO's was about 3 eV too low, and that of an oxide of Al and Ti 1.5 eV too high. So a change in the barrier for electrons between insulators was no better than predicting none.", "caveats": ["By our own rule, a cell is partly crystallised if its cations' strongest Bragg peak is over half a perfect crystal's. Glassy ones have 0.15 to 0.4 of it, and some lie between.", "The hybrid's gaps of these glasses can miss those of real films by about 2 eV either way. Silica's is 9.9 eV against a measured 8.9 (Afanas'ev and Stesmans, 2000), and MgO's barriers on GaN are 2.3 eV for holes and 0.1 for electrons, against a measured 1.2 and 2.8 (Supardan and colleagues, 2019)."], "quench_ps": 13.8, "partly_crystallised": false, "density_g_cm3": 2.931, "optical_permittivity_zz": 2.887, "gap_ev": {"r2scan": 3.865, "hse06": 4.886, "dielectric_dependent_pbe0": 6.507, "dielectric_dependent_pbe0_with_vibrations": 6.544}, "cations": {"Al": {"anions_around": 4.077, "median_bond_angstrom": 1.771}, "Ca": {"anions_around": 6.0, "median_bond_angstrom": 2.398}}, "largest_force_left_ev_angstrom": 0.039, "structure_from_learned_potential": {"lattice_angstrom": [[11.666, 0.0, 0.0], [0.0, 11.666, 0.0], [0.0, 0.0, 11.666]], "sites_fractional": [["O", 0.9667, 0.0593, 0.5378], ["O", 0.3277, 0.7426, 0.8376], ["O", 0.93, 0.2969, 0.212], ["O", 0.5132, 0.0908, 0.0618], ["O", 0.7689, 0.1656, 0.6239], ["O", 0.4632, 0.2775, 0.5803], ["O", 0.8907, 0.3889, 0.7963], ["Ca", 0.4698, 0.9344, 0.4152], ["Ca", 0.6223, 0.9497, 0.9983], ["Ca", 0.0197, 0.7318, 0.3088], ["O", 0.2934, 0.3995, 0.0393], ["O", 0.0457, 0.881, 0.4265], ["O", 0.7163, 0.0486, 0.8587], ["O", 0.7227, 0.5917, 0.4951], ["Al", 0.3363, 0.3863, 0.5869], ["O", 0.1055, 0.4267, 0.1701], ["Ca", 0.3889, 0.6566, 0.6643], ["Al", 0.6048, 0.6708, 0.8843], ["Ca", 0.0825, 0.3864, 0.727], ["Ca", 0.8382, 0.5179, 0.658], ["O", 0.2543, 0.5133, 0.6578], ["Ca", 0.0944, 0.4008, 0.4273], ["Ca", 0.2874, 0.9642, 0.8058], ["Al", 0.4882, 0.5864, 0.1735], ["Ca", 0.7452, 0.2473, 0.8105], ["Ca", 0.2914, 0.1605, 0.3368], ["Al", 0.0487, 0.1973, 0.2431], ["O", 0.2869, 0.3546, 0.4483], ["O", 0.5057, 0.5672, 0.8235], ["Al", 0.9816, 0.616, 0.9494], ["Al", 0.7987, 0.2794, 0.1329], ["Al", 0.9556, 0.4504, 0.1698], ["Ca", 0.138, 0.7429, 0.8137], ["O", 0.1629, 0.737, 0.6249], ["Ca", 0.1593, 0.1519, 0.5656], ["Ca", 0.7773, 0.6998, 0.149], ["Al", 0.1446, 0.5974, 0.5775], ["O", 0.2274, 0.729, 0.255], ["O", 0.6129, 0.628, 0.2482], ["O", 0.9364, 0.6551, 0.8082], ["Ca", 0.8387, 0.0305, 0.1632], ["O", 0.022, 0.5153, 0.5899], ["Al", 0.9339, 0.3616, 0.9339], ["O", 0.9869, 0.0661, 0.2664], ["O", 0.3388, 0.0686, 0.4967], ["Al", 0.5725, 0.3843, 0.5654], ["O", 0.3985, 0.6384, 0.0599], ["O", 0.2774, 0.1457, 0.9084], ["O", 0.7051, 0.1806, 0.1905], ["Ca", 0.324, 0.0642, 0.0839], ["Al", 0.3449, 0.2201, 0.7933], ["Al", 0.2347, 0.8635, 0.187], ["Al", 0.9564, 0.0002, 0.3986], ["O", 0.3218, 0.87, 0.0576], ["O", 0.2976, 0.9724, 0.2697], ["O", 0.924, 0.5544, 0.2687], ["O", 0.6409, 0.8191, 0.4434], ["Ca", 0.4581, 0.2952, 0.0348], ["O", 0.257, 0.2848, 0.6865], ["O", 0.9315, 0.4895, 0.0197], ["Al", 0.1637, 0.3324, 0.0638], ["Al", 0.2948, 0.6569, 0.3683], ["O", 0.4272, 0.3421, 0.8358], ["O", 0.8685, 0.8958, 0.7698], ["O", 0.5273, 0.4459, 0.1336], ["O", 0.5338, 0.7949, 0.9364], ["Al", 0.7096, 0.8925, 0.3185], ["Al", 0.8625, 0.015, 0.8585], ["Ca", 0.2259, 0.8872, 0.4971], ["O", 0.6343, 0.3559, 0.4309], ["O", 0.6306, 0.3728, 0.9353], ["O", 0.9398, 0.1232, 0.784], ["O", 0.3743, 0.7458, 0.4648], ["Ca", 0.2216, 0.5744, 0.1254], ["O", 0.7605, 0.4224, 0.1484], ["Al", 0.4455, 0.1254, 0.5893], ["O", 0.8238, 0.7684, 0.3369], ["Ca", 0.7467, 0.4908, 0.3351], ["O", 0.8532, 0.7568, 0.598], ["O", 0.7206, 0.8826, 0.1619], ["Ca", 0.5442, 0.6441, 0.4295], ["O", 0.9464, 0.7386, 0.0302], ["O", 0.0797, 0.32, 0.9359], ["O", 0.4631, 0.4935, 0.5554], ["Ca", 0.0816, 0.1182, 0.9263], ["O", 0.1527, 0.1928, 0.1277], ["Ca", 0.6917, 0.9878, 0.6697], ["O", 0.6961, 0.7119, 0.775], ["O", 0.592, 0.0099, 0.2986], ["Al", 0.6543, 0.4666, 0.0514], ["O", 0.4502, 0.2153, 0.2387], ["Al", 0.9185, 0.165, 0.6343], ["O", 0.1166, 0.9093, 0.9072], ["O", 0.6451, 0.3974, 0.697], ["O", 0.0896, 0.8751, 0.1521], ["O", 0.6726, 0.6062, 0.0028], ["O", 0.1336, 0.5968, 0.9427], ["O", 0.1161, 0.2213, 0.3711], ["Al", 0.5634, 0.1205, 0.2009], ["Al", 0.3911, 0.7649, 0.975], ["Ca", 0.4509, 0.3806, 0.3388], ["Al", 0.0219, 0.8722, 0.02], ["O", 0.1772, 0.9796, 0.6591], ["Al", 0.5539, 0.4237, 0.8143], ["O", 0.1744, 0.5928, 0.4291], ["O", 0.012, 0.2746, 0.5981], ["Ca", 0.009, 0.8904, 0.6245], ["O", 0.5661, 0.0502, 0.5443], ["O", 0.9238, 0.9903, 0.9949], ["Ca", 0.3156, 0.515, 0.8867], ["Ca", 0.6948, 0.1527, 0.4383], ["Al", 0.8351, 0.7523, 0.7498], ["O", 0.8058, 0.9973, 0.3741], ["O", 0.3918, 0.5672, 0.2932], ["Al", 0.7707, 0.7334, 0.4751], ["O", 0.418, 0.1011, 0.7347], ["O", 0.8487, 0.2525, 0.9949]]}, "structure_after_r2scan": {"lattice_angstrom": [[11.892, 0.093, -0.158], [0.093, 11.636, 0.382], [-0.158, 0.382, 11.413]], "sites_fractional": [["O", 0.9623, 0.0571, 0.5331], ["O", 0.3221, 0.7435, 0.8355], ["O", 0.9318, 0.3021, 0.2217], ["O", 0.518, 0.1057, 0.0561], ["O", 0.7692, 0.1613, 0.6216], ["O", 0.46, 0.2698, 0.5762], ["O", 0.8905, 0.3884, 0.7953], ["Ca", 0.4699, 0.9317, 0.4169], ["Ca", 0.6083, 0.9569, 0.9893], ["Ca", 0.0205, 0.7348, 0.3005], ["O", 0.2923, 0.3993, 0.043], ["O", 0.0407, 0.88, 0.4216], ["O", 0.7251, 0.0488, 0.8634], ["O", 0.7297, 0.5867, 0.4969], ["Al", 0.3353, 0.3824, 0.5826], ["O", 0.1094, 0.4248, 0.177], ["Ca", 0.3798, 0.6599, 0.6594], ["Al", 0.5986, 0.6824, 0.8749], ["Ca", 0.081, 0.3686, 0.7274], ["Ca", 0.8556, 0.5287, 0.6537], ["O", 0.2606, 0.5059, 0.6607], ["Ca", 0.0929, 0.3982, 0.4217], ["Ca", 0.2791, 0.9636, 0.8136], ["Al", 0.4914, 0.5896, 0.1765], ["Ca", 0.7494, 0.2491, 0.8092], ["Ca", 0.2885, 0.1635, 0.3346], ["Al", 0.0472, 0.1956, 0.2464], ["O", 0.2851, 0.3557, 0.4399], ["O", 0.5079, 0.5741, 0.8145], ["Al", 0.9868, 0.6188, 0.9579], ["Al", 0.7994, 0.2879, 0.1431], ["Al", 0.9621, 0.4526, 0.1775], ["Ca", 0.1377, 0.7472, 0.8075], ["O", 0.1682, 0.7278, 0.6187], ["Ca", 0.1554, 0.1431, 0.5681], ["Ca", 0.7715, 0.7067, 0.1462], ["Al", 0.151, 0.5897, 0.5758], ["O", 0.2351, 0.7277, 0.2495], ["O", 0.6153, 0.631, 0.2478], ["O", 0.9313, 0.6603, 0.8158], ["Ca", 0.8296, 0.0408, 0.1442], ["O", 0.0301, 0.512, 0.5915], ["Al", 0.933, 0.363, 0.939], ["O", 0.9759, 0.0696, 0.2558], ["O", 0.3368, 0.0625, 0.5008], ["Al", 0.5681, 0.3748, 0.567], ["O", 0.3975, 0.6397, 0.06], ["O", 0.2698, 0.1443, 0.9093], ["O", 0.7026, 0.1908, 0.1995], ["Ca", 0.3359, 0.0718, 0.0888], ["Al", 0.3456, 0.2178, 0.796], ["Al", 0.2419, 0.866, 0.1825], ["Al", 0.949, 0.0001, 0.3929], ["O", 0.3267, 0.8791, 0.0499], ["O", 0.3032, 0.9684, 0.2708], ["O", 0.9323, 0.5471, 0.2815], ["O", 0.6425, 0.8136, 0.438], ["Ca", 0.4613, 0.3058, 0.0384], ["O", 0.2559, 0.2772, 0.6806], ["O", 0.9344, 0.4881, 0.0227], ["Al", 0.1643, 0.3353, 0.0684], ["Al", 0.3017, 0.6532, 0.37], ["O", 0.424, 0.3437, 0.8338], ["O", 0.8688, 0.9004, 0.7611], ["O", 0.5293, 0.451, 0.1379], ["O", 0.5248, 0.8017, 0.9268], ["Al", 0.7069, 0.8956, 0.3125], ["Al", 0.8686, 0.0127, 0.8546], ["Ca", 0.2233, 0.885, 0.489], ["O", 0.6304, 0.3549, 0.4321], ["O", 0.6267, 0.379, 0.9414], ["O", 0.9455, 0.1257, 0.7848], ["O", 0.3782, 0.7422, 0.4652], ["Ca", 0.229, 0.5705, 0.1331], ["O", 0.7603, 0.4305, 0.1516], ["Al", 0.4422, 0.1176, 0.5934], ["O", 0.8241, 0.769, 0.3308], ["Ca", 0.7506, 0.4863, 0.3408], ["O", 0.8539, 0.7481, 0.5983], ["O", 0.7132, 0.8918, 0.1526], ["Ca", 0.5492, 0.6382, 0.4334], ["O", 0.9559, 0.7332, 0.0476], ["O", 0.0768, 0.3208, 0.9411], ["O", 0.4605, 0.4868, 0.5541], ["Ca", 0.0805, 0.116, 0.9435], ["O", 0.1558, 0.1935, 0.1374], ["Ca", 0.6887, 0.9816, 0.6803], ["O", 0.6878, 0.7455, 0.7716], ["O", 0.59, 0.0086, 0.2975], ["Al", 0.6514, 0.474, 0.0524], ["O", 0.4491, 0.213, 0.2372], ["Al", 0.9166, 0.1617, 0.6279], ["O", 0.1121, 0.9039, 0.9043], ["O", 0.6375, 0.3866, 0.7013], ["O", 0.0986, 0.8839, 0.1526], ["O", 0.6706, 0.6147, 0.9973], ["O", 0.135, 0.6005, 0.9486], ["O", 0.1159, 0.21, 0.3773], ["Al", 0.5662, 0.1268, 0.1994], ["Al", 0.3889, 0.7685, 0.9719], ["Ca", 0.4509, 0.3757, 0.339], ["Al", 0.0262, 0.868, 0.0229], ["O", 0.1734, 0.9628, 0.6559], ["Al", 0.5495, 0.4261, 0.8123], ["O", 0.1813, 0.5885, 0.426], ["O", 0.0081, 0.2722, 0.5891], ["Ca", 0.0072, 0.8815, 0.6173], ["O", 0.5614, 0.0444, 0.5493], ["O", 0.9284, 0.985, 0.9955], ["Ca", 0.3127, 0.5212, 0.8849], ["Ca", 0.6904, 0.1481, 0.4369], ["Al", 0.8301, 0.7579, 0.75], ["O", 0.8016, 0.9958, 0.3701], ["O", 0.3994, 0.5676, 0.2976], ["Al", 0.7719, 0.73, 0.471], ["O", 0.4159, 0.0957, 0.744], ["O", 0.8509, 0.2523, 0.0072]]}, "run_times": ["r²SCAN and HSE06 on the channel's crystal in our DFT code (4 atoms): 11 s on 16 vCPUs (Intel Xeon).", "melt and quench of the insulator on the channel with PET-MAD, 10 runs (303 atoms): 1,383 to 2,163 s each on 16 vCPUs (AMD EPYC, Intel Xeon).", "r²SCAN relaxation of the stack in our DFT code, 10 runs (393 atoms): 383 to 1,047 s each on 16 vCPUs (AMD EPYC, Intel Xeon).", "melt, quench and vibrations of the glass with PET-MAD, on its energy's gradient, 6 runs (117 atoms): 3,481 to 6,362 s each on 4 vCPUs (AMD EPYC).", "r²SCAN relaxation of the glass in our DFT code, 6 runs (117 atoms): 161 to 256 s each on 16 vCPUs (AMD EPYC, Intel Xeon).", "levels of the glass in our DFT code, once with HSE06 and twice with dielectric-dependent PBE0, 6 runs (117 atoms): 196 to 390 s each on 16 vCPUs (AMD EPYC, Intel Xeon)."]}